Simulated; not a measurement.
{"formula": "AlVAsO6", "space_group": "P4_2nm", "property": "electric field gradients and quadrupole couplings", "method": {"name": "r²SCAN+U (U = 1 eV on V)", "program": "dft", "known_error": "In our tests on 74 crystals, none a known magnet or with a U, 83 quadrupole couplings lay typically 10% from the measured ones, but small ones can be far off, and in four salts with nearly degenerate d orbitals Fe's Mössbauer splittings were mostly 1.6 to 3 times too large."}, "notes": ["The gradients are for atoms at rest. Vzz is the tensor's principal value of largest size. A coupling is the size of eQVzz/h, for the isotope's tabulated quadrupole moment Q (Stone, IAEA, INDC(NDS)-0833, 2021). A site's number counts its element's sites in the structure's order.", "The gradients are those of the magnetic state, whose order, uneven filling of the orbitals or slight distortion can give a site a gradient or an asymmetry that the structure's symmetry forbids. Where it makes a site's atoms differ, the largest is given. An NQR line leaves out the hyperfine field of that order, which would split it.", "The remaining notes are on the crystal's structure and ground state.", "r²SCAN+U can choose the wrong magnetic order, or give one to a crystal that really has none.", "A U can give moments to a compound with one d electron that really has none, as it does the metal SrVO₃, and VO₂, whose ions really pair."], "caution": "Some of these results are doubtful; see the notes after them.", "structure": {"cell": {"a": 4.384, "c": 8.632}, "sites": [["Al", "2a", 0, 0, 0], ["V", "2a", 0, 0, 0.3319], ["As", "2a", 0, 0, 0.665], ["O", "4c", 0.1916, 0.1916, 0.8274], ["O", "4c", 0.1938, 0.1938, 0.5048], ["O", "4c", 0.2029, 0.2029, 0.1622]], "relaxed_in": "r²SCAN+U (U = 1 eV on V)", "starting_structure": "a calculated one from the Alexandria database"}, "values": {"sites": {"Al": {"Vzz_1e21_V_per_m2": -0.5, "asymmetry": 0.55, "isotope": "27Al", "quadrupole_coupling_size_MHz": 1.78, "highest_NQR_line_MHz": 0.508}, "V": {"Vzz_1e21_V_per_m2": 9.49, "asymmetry": 0.24, "isotope": "51V", "quadrupole_coupling_size_MHz": 11.9, "highest_NQR_line_MHz": 2.54}, "As": {"Vzz_1e21_V_per_m2": -1.27, "asymmetry": 0.29, "Vzz_axis": "along c", "isotope": "75As", "quadrupole_coupling_size_MHz": 9.53, "highest_NQR_line_MHz": 4.83}, "O1": {"Vzz_1e21_V_per_m2": 9.95, "asymmetry": 0.82, "isotope": "17O", "quadrupole_coupling_size_MHz": 6.16, "highest_NQR_line_MHz": 1.68}, "O2": {"Vzz_1e21_V_per_m2": 9.22, "asymmetry": 0.71, "isotope": "17O", "quadrupole_coupling_size_MHz": 5.71, "highest_NQR_line_MHz": 1.58}, "O3": {"Vzz_1e21_V_per_m2": 10.4, "asymmetry": 0.57, "isotope": "17O", "quadrupole_coupling_size_MHz": 6.44, "highest_NQR_line_MHz": 1.83}}}, "ground_state": {"method": "r²SCAN+U", "program": "dft", "energy_above_hull_meV_per_atom": 0, "magnetic_order": "antiferromagnetic"}, "notes_on_the_results": {"notes": ["By Löwdin's projections, As's p orbital along the axis of Vzz holds 0.65 electrons, and the two across it 0.66 each on average. These counts move charge from anions to cations, so they compare only between sites with like neighbours, and to about 0.03 electron. In our tests an imbalance of under 0.2 electron followed the gradient poorly.", "Where the asymmetry is near 1, Vzz's sign and axis say little.", "The remaining notes are on the crystal's structure and ground state.", "The electrons with a U may settle in several states, and this is the lowest that a search found in this cell."]}, "run_times": {"this_property": ["r²SCAN+U single point with electric field gradients (18 atoms, 216 k-points, spin-polarised): 28 s on 16 vCPUs (AMD EPYC).", "r²SCAN+U single point (18 atoms, 216 k-points, spin-polarised): 34 s on 16 vCPUs (AMD EPYC).", "Together these used 17 vCPU-minutes."]}}